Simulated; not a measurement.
{"formula": "Ti2Mn2Rh2GeSi", "space_group": "P-4m2", "property": "Bader charges", "method": {"name": "r²SCAN, with Bader's analysis of the density", "program": "our DFT code", "known_error": "In our tests on over 100 crystals, our DFT code's and VASP's mean charges of an element differed by 0.01 e in the median, and by about 0.3 e at most, in perchlorates, where our DFT code's match a calculation with all the electrons."}, "notes": ["A Bader charge is not an oxidation state: in a salt it's usually smaller, and in an alloy it also counts how the atoms share the space.", "Our own script averages the atoms' charges, and gives any maximum of the density on a bond between two like atoms of a non-metal or metalloid to those atoms.", "The remaining notes are on the crystal's structure and ground state.", "In an intermetallic compound, boride, carbide or silicide of a transition metal, the gap in r²SCAN can be too wide as well as too narrow."], "values": {"mean_charges_e": {"Ti": 1.38, "Mn": -0.11, "Rh": -1.19, "Ge": -0.19, "Si": 0.02}, "mean_basin_volumes_Å3": {"Ti": 8.8, "Mn": 12.0, "Rh": 17.1, "Ge": 14.0, "Si": 12.7}}, "structure": {"cell": {"a": 4.169, "c": 5.904}, "sites": [["Ti", "1a", 0, 0, 0], ["Ti", "1c", 0.5, 0.5, 0.5], ["Mn", "2g", 0, 0.5, 0.2532], ["Rh", "2g", 0, 0.5, 0.7449], ["Ge", "1b", 0.5, 0.5, 0], ["Si", "1d", 0, 0, 0.5]], "relaxed_in": "r²SCAN", "starting_structure": "a calculated one from the Open Quantum Materials Database"}, "ground_state": {"method": "r²SCAN", "program": "our DFT code", "energy_above_hull_meV_per_atom": 115, "magnetic_order": "none"}, "run_times": {"this_property": ["Our DFT code, r²SCAN single point with Bader charges (8 atoms, 392 k-points): 29 s on 4 vCPUs (AMD EPYC)."]}}